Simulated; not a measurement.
{"formula": "ZnZrN2", "space_group": "P3m1", "property": "spontaneous polarisation and its reversal", "method": {"name": "r²SCAN, by the Berry phase along a path from a relaxed non-polar structure, at 0 K", "program": "The DFT code, with our own scripts for that structure, the path, the branch and the barrier", "known_error": "In our tests on 22 ferroelectric phases, the polarisation at 0 K was typically 28% from the one measured at finite temperature and usually too high, by half or more in all five with barriers under 5 meV per atom. At worst it was 6.6 times the measured one in SrBi₂Ta₂O₉ and 3.5 times in Sn₂P₂S₆, or 1.9 and 2.3 times other published values, which we took up only after seeing those misses. No measurement tests the barrier or the field."}, "notes": ["The polarisation is the change from the reference, a non-polar structure halfway to the reversed crystal, on the one branch that the Berry phase follows over 6 points of a path from there to the crystal, which are interpolated and not relaxed. It is the charge that this route carries, and one that moves other atoms, or turns whole molecules, can give another size or the opposite sign.", "The reference was relaxed with its symmetry held, and is given with its own axes, origin and order of sites.", "The reference is the top of the path. Another route could be easier.", "The ideal field comes from the path's steepest slope of the energy against the polarisation, with the whole crystal turning over at once. Real crystals switch at far lower fields, by moving the walls between domains, if they don't break down first.", "Of two possible references that were found, DFT was given only the one that a learned potential, PET-OMat, chose after relaxing each itself. No value here is the potential's.", "The remaining notes are on the crystal's structure and ground state.", "The gap in r²SCAN is typically 20 to 30% too narrow, by our tests."], "structure": {"cell": {"a": 3.279, "c": 5.275}, "sites": [["Zn", "1a", 0, 0, 0], ["Zr", "1b", "1/3", "2/3", 0.448], ["N", "1a", 0, 0, 0.6332], ["N", "1c", "2/3", "1/3", 0.1899]], "relaxed_in": "r²SCAN", "starting_structure": "a calculated one from the Materials Project"}, "values": {"spontaneous_polarisation_μC_per_cm2": 63.2, "switching_barrier_upper_bound_meV_per_atom": 88.7, "polar_well_depth_upper_bound_meV_per_atom": 88.7, "ideal_switching_field_upper_bound_MV_per_cm": 30.7, "its_components_along_the_axes_μC_per_cm2": {"c": 63.2}, "quanta_between_branches_μC_per_cm2": {"c": 172}, "shifts_along_the_polarisation_Å": {"Zn": 0.47, "Zr": 0.19, "N1": 0.03, "N2": -0.03}, "reference_band_gap_eV": 1.79, "reference_energy_above_the_crystal_meV_per_atom": 88.7, "reference_structure": {"space_group": "C2/m", "cell": {"a": 5.615, "b": 3.365, "c": 5.317, "beta": 93.23}, "sites": [["Zn", "2a", 0, 0, 0], ["Zr", "2d", 0, 0.5, 0.5], ["N", "4i", 0.183, 0, 0.7154]]}}, "ground_state": {"method": "r²SCAN", "program": "dft", "energy_above_hull_meV_per_atom": 0, "magnetic_order": "none"}, "notes_on_the_results": {"notes": ["The shifts of the crystal's sites run from the reference to the crystal, and are measured from the mean of the N atoms. The largest shift in any direction is 1.06 Å, of Zn.", "The path has a gap at every point that was calculated."]}, "run_times": {"this_property": ["The learned potential PET-OMat, screening of polarisation-switching paths (4 atoms, 2 paths): 12 s on 4 vCPUs (AMD EPYC).", "r²SCAN relaxation (4 atoms, 180 k-points, 10 steps): 22 s on 4 vCPUs (Intel Xeon).", "r²SCAN single point (4 atoms, 726 k-points): 7 s on 4 vCPUs (Intel Xeon).", "r²SCAN single point with band energies, 2 runs (4 atoms, 180 k-points): 5 s (bands at 17 k-points) and 8 s (bands at 283 k-points) on 4 vCPUs (Intel Xeon).", "r²SCAN single point with Berry-phase polarisation, 6 runs (4 atoms, 700 k-points): 10 to 20 s each on 4 vCPUs (Intel Xeon), summing to 99 s.", "Together these used 10 vCPU-minutes."]}}